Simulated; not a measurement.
{"formula": "LiTlNd2Mo4O16", "space_group": "C2/c", "property": "refractive index and optical absorption", "method": {"name": "r²SCAN by independent particles, moved to HSE06's gap, without excitons, local fields, phonons or spin–orbit coupling", "program": "our DFT code", "known_error": "We have no test with 4f electrons held in the core, and in our tests on 54 other crystals with direct gaps over 1.2 eV, it missed the refractive index measured below the gap by 3% on average."}, "notes": ["If p, d or f levels of Tl form a band edge, spin–orbit coupling mixes them, which can brighten a weak or forbidden transition, though not one that parity forbids, and can shrink the spread between polarisations. The 4f electrons of Nd are held in the core, so every transition from or to them is missing, and the real crystal can absorb light below these onsets.", "The onsets share the error of HSE06's gap. In our tests on 25 oxides of early transition metals to which it gave 2 to 4 eV, HSE06 missed the measured gap, mostly an edge of absorption, by 0.4 eV on average, and was usually too wide.", "Coordinates of k are in the reciprocal axes of the conventional cell.", "The remaining notes are on the crystal's structure and ground state.", "Nd is calculated as trivalent, with its 4f electrons held in the core, so their moment and levels are left out. Its PAW file is pslibrary's, regenerated with an added f projector that was set by agreement with VASP.", "The gap in r²SCAN is usually too narrow, but the 4f levels that are left out, above all Pr's and Tb's, can really lie inside a wide gap, and make the real one narrower still.", "The ground state's values with spin–orbit coupling are our DFT code's without it, plus the changes that VASP finds in r²SCAN, since our DFT code can't add it with our PAW files that hold 4f electrons in the core."], "structure": {"cell": {"a": 5.331, "b": 12.956, "c": 19.656, "beta": 93.43}, "sites": [["Li", "4e", 0, 0.1848, 0.25], ["Tl", "4e", 0, 0.4649, 0.25], ["Nd", "8f", -0.0001, 0.3536, 0.0337], ["Mo", "8f", 0.0127, 0.2474, 0.6495], ["Mo", "8f", 0.0168, 0.0621, 0.0929], ["O", "8f", 0.1024, 0.0936, 0.3298], ["O", "8f", 0.1263, 0.3635, 0.8296], ["O", "8f", 0.1509, 0.1658, 0.0431], ["O", "8f", 0.1704, 0.2611, 0.5694], ["O", "8f", 0.2222, 0.044, 0.6022], ["O", "8f", 0.231, 0.2119, 0.715], ["O", "8f", 0.235, 0.1561, 0.8651], ["O", "8f", 0.2452, 0.4802, 0.5401]], "relaxed_in": "r²SCAN", "starting_structure": "a calculated one from the Materials Project"}, "values": {"refractive_index_at_long_wavelengths": 2.12, "electronic_permittivity": 4.51, "refractive_index_at_589_nm": 2.19, "refractive_index_at_589_nm_by_polarisation": {"at 30° from c": 2.17, "along b": 2.19, "at 33° from a": 2.21}, "birefringence_at_long_wavelengths": 0.034, "birefringence_at_589_nm": 0.039, "abbe_number": 23, "onset_of_direct_absorption_at_1_per_μm_eV": 3.88, "onset_above_band_gap_eV": 0.07, "onset_of_direct_absorption_at_10_per_μm_eV": 4.48, "direct_absorption_at_589_nm_per_μm": 0, "efficiency_of_an_ideal_solar_cell_0.5_μm_thick_by_direct_absorption_percent": 0.1}, "ground_state": {"method": "r²SCAN", "program": "our DFT code", "energy_above_hull_meV_per_atom": 0, "magnetic_order_without_4f_moments": "none"}, "notes_on_the_results": {"notes": ["Every transition is moved up by 0.76 eV, which makes the least direct gap 3.87 eV, as in HSE06. The band gap in HSE06 is 3.82 eV, and without phonons nothing is absorbed between the two.", "The transition across r²SCAN's least direct gap, at a point near k = (0.39, 0, −0.06), is weak: its Kane energy 2|p|²/m is 0.05 eV, as a mean over polarisations. Several states lie at each end, and the Kane energy is summed over those at one end. The first transition at that point whose mean Kane energy is 1 eV or more lies 1.73 eV higher.", "Some polarisation reaches 1 per μm at 3.87 eV, and at 4.21 eV all of them do, a spread of 0.34 eV. The first polarisation lies at 14° from a and the last along b, 90° apart.", "Up to 11 eV, the mean ε₂, smoothed by 0.1 eV, has peaks of 6.7 at 5.7 eV and 7.0 at 8.9 eV."]}, "run_times": {"this_property": ["Our DFT code, HSE06 single point with band energies (48 atoms, 12 k-points, bands at 5 k-points): 5.8 min on 32 vCPUs (AMD EPYC).", "Our DFT code, r²SCAN single point with independent-particle optics (48 atoms, 40 k-points, 20-point k-mesh for the optics, 394 bands, k·p interpolation between the k-points): 90 s on 16 vCPUs (AMD EPYC).", "Our DFT code, r²SCAN single point with independent-particle optics (48 atoms, 40 k-points, 1 k-point for the optics, 135 empty bands): 46 s on 16 vCPUs (AMD EPYC).", "Together these used 3.7 vCPU-hours."]}}